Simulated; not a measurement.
{"formula": "Ag2ZnSnTeS3", "space_group": "Cm", "property": "large polarons", "method": {"name": "r²SCAN+rVV10, by Fröhlich's model and Feynman's solution of it, from the band masses, the Born charges and the vibrations at Γ, with the response to a field in r²SCAN", "program": "dft", "known_error": "In our tests on six simple semiconductors and halides, the electrons' coupling lay within 20% of the value that follows from measurements in five (listed by Devreese, arXiv:cond-mat/0004497) and was half of it in CuCl (whose measured phonon we took from memory), and holes, edges of d or f bands and compounds of Pb, Bi or Po weren't tested."}, "notes": ["Spin–orbit coupling is left out. Where an edge is made of the levels of Sn or Te, other than s levels, it can change that carrier's mass severalfold, and the other values change with the mass.", "Masses are in electron masses, at the polar phonons' energy from each band edge, and α is the Fröhlich coupling. The model leaves out short-range forces, which can trap a carrier whatever its α.", "Here k is in the reciprocal vectors of the cell that is given.", "The remaining notes are on the crystal's structure and ground state.", "r²SCAN+rVV10 puts Cu's and Ag's filled d levels too high, so such a compound's gap is typically 0.6 to 1.1 eV too narrow, and can close."], "caution": "Some of these results are doubtful; see the notes after them.", "values": {"electron_frohlich_coupling": 0.242, "electron_polaron_binding_meV": 7.2, "electron_polaron_mass_m_e": 0.13, "hole_frohlich_coupling": 0.681, "hole_polaron_binding_meV": 21, "hole_polaron_mass_m_e": null, "mean_longitudinal_polar_phonon_meV": 30}, "structure": {"cell": {"a": 8.11, "b": 7.781, "c": 7.404, "beta": 123.28}, "sites": [["Ag", "4b", 0, 0.2048, 0], ["Zn", "2a", 0.4929, 0, 0.458], ["Sn", "2a", 0.9841, 0, 0.4739], ["Te", "2a", 0.3864, 0, 0.7382], ["S", "2a", 0.8362, 0, 0.6823], ["S", "4b", 0.372, 0.2468, 0.2395]], "relaxed_in": "r²SCAN+rVV10", "starting_structure": "a calculated one from the Open Quantum Materials Database"}, "ground_state": {"method": "r²SCAN+rVV10", "program": "dft", "energy_above_hull_meV_per_atom": 80, "magnetic_order": "none"}, "notes_on_the_results": {"notes": ["ε∞ is 8.03 and ε₀ is 10.9, and 1/ε∞ − 1/ε₀, as a mean over directions, is 0.0326. The longitudinal polar modes that screen most lie between 15 and 43 meV.", "Electrons, at Γ: the conductivity mass is 0.12, and α uses ⟨√m⟩² = 0.12. Summed over the polar modes, α is 0.24, and with a mean phonon of 30 meV the length √(ħ/2mω) is 33.1 Å. The polaron is bound by 7.2 meV, and its mass is 0.13.", "Holes, at Γ: the conductivity mass is 0.62, and α uses ⟨√m⟩² = 0.95. Summed over the polar modes, α is 0.68, and with a mean phonon of 30 meV the length √(ħ/2mω) is 11.6 Å. The polaron is bound by 20.6 meV, and its mass is 0.77. With the band's anisotropy, the coupling adds to the polaron's mass, to first order, as α = 1.26 would in a round band. By direction and band, the masses run from about 0.097 to 180 or more, so one mass stands for them only roughly. Many carriers would lie further from the edge than the band was followed, so the conductivity mass and the polaron's mass are rough. The band is no ellipsoid, and by a rough estimate its warping could change the polaron's mass by over a fifth. So the polaron's mass counts as no value. Another valley at the zone-boundary point k = (0, 1, 0), 0.07 eV further from the gap, is left out.", "Each band within 0.12 eV of an edge is calculated out to 0.4 Å⁻¹ from it, and interpolated smoothly between the calculated directions. The conductivity mass is from the carriers' mean squared speed in those bands, by Boltzmann's weights. Their kT is set to two fifths of the phonons' energy, so that a parabolic band's current would be carried at that energy.", "For the coupling and the range of masses, a band is taken as a parabola in each direction, which understates α and the polaron's mass where it flattens further out. Where it doesn't reach the phonons' energy, the parabola is fitted where it comes nearest to that, and is rough. In the coupling, a split-off band counts by its Boltzmann factor at 300 K, or is left out if it's over 0.04 eV away and flat in some direction. A polaron's mass is the conductivity mass times the factor that Feynman's whole solution gives for the ellipsoid that best fits its band.", "With so narrow a calculated gap, ε∞ and a light band's mass can be far off, and the polarons' values with them."]}, "run_times": {"this_property": ["r²SCAN+rVV10 finite-difference Γ-point phonons with their ground state (8 atoms, 180 k-points): 2.6 min on 16 vCPUs (AMD EPYC).", "r²SCAN DFPT permittivity and Born charges with their ground state (8 atoms, 180 k-points, further k-points of its own for the field's response): 1.8 min on 16 vCPUs (AMD EPYC).", "r²SCAN+rVV10 single point with band energies (8 atoms, 128 k-points, bands at 105 k-points): 17 s on 16 vCPUs (AMD EPYC).", "r²SCAN+rVV10 single point with band energies, 4 runs (8 atoms, 128 k-points): from 16 s (bands at 5 k-points) to 66 s (bands at 169 k-points) on 4 vCPUs, summing to 2.1 min.", "Together these used 83 vCPU-minutes."]}}